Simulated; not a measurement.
{"formula": "SrNi2Ge2", "space_group": "P4/nmm", "property": "plasma frequency and Fermi velocity", "method": {"name": "r²SCAN", "program": "The DFT code and BoltzTraP2 26.3.1", "known_error": "In our tests on 28 metals, its plasma frequencies missed the measured ones by 13% in the median and were mostly too high, most of all in the magnets Fe and FeSn, at 1.7 and 2.6 times the measured."}, "notes": ["BoltzTraP2 interpolated the bands from 312 irreducible k-points. The sums over the Fermi surface are at 300 K, without spin–orbit coupling. The plasma frequency is Drude's, unscreened. All electrons are taken to have one mean free path λ, which isn't calculated. Correlations that make electrons heavier are left out."], "caution": "The crystal's structure or ground state is in some doubt; see the notes after the results.", "values": {"plasma_frequency_eV": 4.64, "rms_fermi_velocity_1e5_m_per_s": 5.23, "resistivity_times_mean_free_path_1e-16_ohm_m2": 12.3, "lowest_plasma_frequency_eV": 3.11, "highest_plasma_frequency_eV": 5.24, "resistivity_times_mean_free_path_along_best_axis_1e-16_ohm_m2": 9.37, "resistivity_times_mean_free_path_along_worst_axis_1e-16_ohm_m2": 32.2}, "structure": {"origin_choice": 2, "cell": {"a": 4.185, "c": 9.845}, "sites": [["Sr", "2c", 0.25, 0.25, 0.2495], ["Ni", "2a", 0.75, 0.25, 0], ["Ni", "2c", 0.25, 0.25, 0.6231], ["Ge", "2b", 0.75, 0.25, 0.5], ["Ge", "2c", 0.25, 0.25, 0.8807]], "relaxed_in": "r²SCAN", "starting_structure": "a calculated one from the Alexandria database"}, "ground_state": {"method": "r²SCAN", "program": "dft", "energy_above_hull_meV_per_atom": 40, "magnetic_order": "none"}, "notes_on_the_results": {"notes": ["The plasma frequency is 5.24 eV in the ab plane and 3.11 along c, with a root mean square of 4.64. On their own k-mesh, these sums have 0.52 states per eV and atom at the Fermi level.", "The resistivity times λ is 9.37 × 10⁻¹⁶ Ω m² in the ab plane and 32.2 along c, with a harmonic mean of 12.3.", "The remaining notes are on the crystal's structure and ground state.", "The crystal lies 40 meV per atom above another structure of this formula, one from the Materials Project in space group I4/mmm."]}, "run_times": {"this_property": ["r²SCAN single point with band energies (10 atoms, 256 k-points, bands at 56 k-points): 12 s on 4 vCPUs (AMD EPYC).", "r²SCAN single point with band energies, 4 runs (10 atoms, 256 k-points): from 5 s (bands at 126 k-points) to 12 s (bands at 320 k-points) on 16 vCPUs (AMD EPYC), summing to 32 s.", "BoltzTraP2, band interpolation and Boltzmann transport, 3 runs (10 atoms, 8 bands): from 5 s (56 irreducible k-points) to 6 s (126 irreducible k-points) on 4 vCPUs (Intel Xeon), summing to 16 s.", "Together these used 10 vCPU-minutes."]}}